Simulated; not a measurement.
{"formula": "CsRbPb2F6", "space_group": "Amm2", "property": "spin–orbit splittings at the band edges", "method": {"name": "r²SCAN with spin–orbit coupling", "program": "dft", "known_error": "In our tests on 11 semiconductors with no atom heavier than tellurium, r²SCAN's split-off energies were typically 5% under the measured ones (in Carrier and Wei, arXiv:cond-mat/0403409), while its gaps are usually too narrow, and its spin splittings have had only one test against measurement (Sakano et al., arXiv:1205.3005)."}, "notes": ["The bands, and so the gap, were made self-consistent with spin–orbit coupling, with no atom moved.", "Coordinates of k are in the reciprocal axes of the conventional cell.", "The remaining notes are on the crystal's structure and ground state.", "Without spin–orbit coupling, the gap in r²SCAN of a halide of Tl or Pb is typically about 10% too narrow.", "With spin–orbit coupling a gap in r²SCAN is usually too narrow, so it needn't be nearer the real one than the gap without."], "caution": "The crystal's structure or ground state is in some doubt; see the notes after the results.", "structure": {"cell": {"a": 4.765, "b": 9.243, "c": 9.927}, "sites": [["Cs", "2a", 0, 0, 0], ["Rb", "2a", 0, 0, 0.436], ["Pb", "4e", 0.5, 0.24, 0.7311], ["F", "2b", 0.5, 0, 0.2087], ["F", "2b", 0.5, 0, 0.8261], ["F", "4d", 0, 0.2375, 0.2581], ["F", "4e", 0.5, 0.198, 0.4499]], "relaxed_in": "r²SCAN", "starting_structure": "a calculated one, made by putting other elements into a structure from the Materials Project or the Crystallography Open Database and relaxing it with the learned potential PET-OMat"}, "values": {"r²SCAN_gap_without_the_coupling_eV": 3.95, "r²SCAN_gap_with_the_coupling_eV": 3.39, "valence_top_at": "near k = (0.46, 0, 0)", "conduction_bottom_at": "near k = (0.44, 0.08, 0)", "valence_spin_splitting_meV": 46, "valence_spin_splitting_coefficient_α_eV_Å": 0.43, "conduction_spin_splitting_meV": 230, "conduction_spin_splitting_coefficient_α_eV_Å": 1.3}, "ground_state": {"method": "r²SCAN", "program": "dft", "energy_above_hull_meV_per_atom": 16, "magnetic_order": "none"}, "notes_on_the_results": {"notes": ["Without the coupling, neither edge is a threefold level that lies clear of the other bands, so no split-off energy is given.", "Spins at the valence edge: the band's two branches lie 46 meV apart. The edge lies 0.055 Å⁻¹ from the zone-boundary point k = (0.5, 0, 0), where time reversal makes them meet, and 6.5 meV higher than the band there. Near that point they part by 2αk, with a linear coefficient α of 0.43 eV Å along [1 0 0], 0.38 along [0 1 0], and next to nothing at right angles to both. The spins circle round the point at right angles to k, in Rashba's pattern. Their component along any one axis makes up at most 56% of their squared length, with each direction of k weighted by its splitting squared. Rashba's pattern makes up 100% of the spins' squared length, with the same weights.", "Spins at the conduction edge: the band's two branches lie 231 meV apart. The edge lies 0.100 Å⁻¹ from the zone-boundary point k = (0.5, 0, 0), where time reversal makes them meet, and 57 meV lower than the band there. Near that point they part by 2αk, with a linear coefficient α of 1.28 eV Å along [1 0 0], 1.04 along [0 1 0], and next to nothing at right angles to both. The spins circle round the point at right angles to k, in Rashba's pattern. Their component along any one axis makes up at most 57% of their squared length, with each direction of k weighted by its splitting squared. Rashba's pattern makes up 100% of the spins' squared length, with the same weights.", "The remaining notes are on the crystal's structure and ground state.", "The crystal's relaxation moved far from the starting structure."]}, "run_times": {"this_property": ["r²SCAN+SOC single point with band energies (10 atoms, 48 k-points, with a search for the band edges over many further k-points): 14 s on 16 vCPUs (AMD EPYC)."]}}